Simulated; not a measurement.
{"formula": "Sr2MnMoO6", "space_group": "I4/m", "property": "surface energy and band edges", "of": {"face": "(1 0 0)", "terminations": ["2 O, with Sr2MnMoO2 at 1.13 Å beneath it as cut", "2 O, with Sr2MnMoO2 at 1.13 Å beneath it as cut"]}, "method": {"name": "r²SCAN+U (U = 1.7 eV on Mn and 2.7 eV on Mo) on a slab", "program": "dft"}, "notes": ["Those differ slightly, which adds to the error of any difference between the runs, and can by itself fail a check.", "The cut breaks 26.6 Sr–O (2.75 to 3.08 Å), 4.4 Mn–O (1.94 Å) and 4.4 Mo–O (2.01 Å) bonds per nm², for the two new faces together.", "The slab's two sides end in the same planes, but their atoms may lie differently, so its energy and stress are their means, and any pair of numbers has one for each.", "In the slab, the orbitals that have a U started from the crystal's own filling. The free atoms were slightly shaken. The outer ions' other fillings weren't searched, and one may lie lower.", "The slab is bare and stoichiometric. A learned potential (PET-OMat) chose its cut and starting positions, from which r²SCAN+U relaxed it, with its middle held.", "The remaining notes are on the crystal's structure and ground state.", "The gap in r²SCAN+U may be too narrow, but a U on Mo or W can also open a gap in a crystal that is really a metal.", "r²SCAN+U can choose the wrong magnetic order, or give one to a crystal that really has none."], "caution": "Some of these results are doubtful; see the notes after them.", "values": {"mean_surface_energy_J_per_m2": null, "ionisation_energy_eV": null, "electron_affinity_eV": null}, "structure": {"cell": {"a": 5.489, "c": 8.206}, "sites": [["Sr", "4d", 0, 0.5, 0.25], ["Mn", "2a", 0, 0, 0], ["Mo", "2b", 0, 0, 0.5], ["O", "4e", 0, 0, 0.2695], ["O", "8h", 0.2008, 0.2904, 0]], "relaxed_in": "r²SCAN+U (U = 1.7 eV on Mn and 2.7 eV on Mo)", "starting_structure": "a calculated one from the Materials Project", "slab": {"atoms": 80, "thickness_A": 11.0, "surface_cell": {"a": 8.21, "b": 10.98, "gamma": 90.0}}}, "ground_state": {"method": "r²SCAN+U", "program": "dft", "energy_above_hull_meV_per_atom": 21, "magnetic_order": "antiferromagnetic"}, "notes_on_the_results": {"notes": ["The slab, or the cell that it's set against, may not have kept the crystal's state of spins and orbitals. So its figures are unreliable, and none is given as a value.", "The remaining notes are on the crystal's structure and ground state.", "Started from a learned potential's guess instead, DFT relaxes the crystal into another form, with space group I4/m and 12.82 Å³ per atom, which is 17 meV per atom lower.", "The crystal lies 21 meV per atom above another structure of this formula, a measured one (COD 1532956) in space group P2_1/c."], "on_the_method": {"known_error": "None applies, since it gives no value."}}, "run_times": {"this_property": ["The learned potential PET-OMat, first guess at the structure, which DFT may not use (20 atoms): 9 s on 4 vCPUs (AMD EPYC).", "The learned potential PET-OMat, screening and relaxations of candidate slabs, 4 runs: from 89 s (at most 96 atoms, 1 face) to 14 min (at most 200 atoms, 6 faces) on 16 vCPUs (AMD EPYC), summing to 22 min.", "r²SCAN+U relaxation in a fixed cell, 12 runs (spin-polarised): from 54 s (20 atoms, 120 k-points, 6 steps) to 20 min (80 atoms, 9 k-points, cell with vacuum, 27 steps) on 16 vCPUs, summing to 73 min.", "r²SCAN+U single point, 17 runs (spin-polarised): from 15 s (20 atoms, 120 k-points) to 5.2 min (120 atoms, 12 k-points, cell with vacuum) on 16 vCPUs, summing to 36 min.", "r²SCAN+U single point with band energies, 6 runs (spin-polarised): from 8 s (20 atoms, 32 k-points, bands at 1 k-point) to 8.3 min (120 atoms, 12 k-points, bands at 17 k-points, cell with vacuum) on 16 vCPUs, summing to 29 min.", "HSE06 single point with band energies (20 atoms, 32 k-points, bands at 3 k-points, spin-polarised): 70 s on 16 vCPUs (AMD EPYC).", "PBEsol+U single point, 2 runs (20 atoms, 12 k-points, spin-polarised): 5 to 10 s each on 4 vCPUs (AMD EPYC).", "PBEsol+U search for the lowest filling of the orbitals (20 atoms, 12 k-points, spin-polarised, light settings): 45 s on 4 vCPUs (AMD EPYC).", "HSE06 single point with band energies (20 atoms, 32 k-points, bands at 3 k-points, spin-polarised): 3.4 min on 16 vCPUs (AMD EPYC).", "HSE06 single point, 2 runs (spin-polarised, cell with vacuum): 2.3 h (60 atoms, 9 k-points) and 3.1 h (80 atoms, 4 k-points) on 32 vCPUs (Intel Xeon).", "HSE06 single point, with its SCF unconverged, 2 runs (60 atoms, 6 k-points, spin-polarised, cell with vacuum): 16 to 42 min each on 16 vCPUs (AMD EPYC).", "r²SCAN+U single point, 2 runs (100 atoms, spin-polarised, cell with vacuum): 10 min (16 k-points) and 2.1 h (49 k-points) on 32 vCPUs.", "HSE06 single point, unfinished (60 atoms, 9 k-points, spin-polarised, cell with vacuum): 20 h on 16 vCPUs (Intel Xeon).", "Together these used 625 vCPU-hours.", "These runs were for 5 cuts of its faces together."]}}